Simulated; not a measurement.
{"formula": "Mo2FeNi", "space_group": "P4/mmm", "property": "plasma frequency and Fermi velocity", "method": {"name": "r²SCAN", "program": "The DFT code and BoltzTraP2 26.3.1", "known_error": "In our tests on 28 metals, its plasma frequencies missed the measured ones by 13% in the median and were mostly too high, most of all in the magnets Fe and FeSn, at 1.7 and 2.6 times the measured."}, "notes": ["BoltzTraP2 interpolated the bands from 810 irreducible k-points. The sums over the Fermi surface are at 300 K, without spin–orbit coupling. The plasma frequency is Drude's, unscreened. All electrons are taken to have one mean free path λ, which isn't calculated. Correlations that make electrons heavier are left out.", "These are the figures of the magnetic order that is given, and can change much with that order.", "The remaining notes are on the crystal's structure and ground state.", "r²SCAN puts the magnetic metals Cr, Fe and Co too low in energy beside many of their compounds, so one that has been made can seem unstable, most of all where that element is among its competing phases.", "r²SCAN can give a metal moments that are too large, or that the real one lacks, and can choose the wrong order."], "caution": "The crystal's structure or ground state is in some doubt; see the notes after the results.", "values": {"plasma_frequency_eV": 6.01, "rms_fermi_velocity_1e5_m_per_s": 5.13, "resistivity_times_mean_free_path_1e-16_ohm_m2": 7.73, "lowest_plasma_frequency_eV": 5.54, "highest_plasma_frequency_eV": 6.24, "resistivity_times_mean_free_path_along_best_axis_1e-16_ohm_m2": 7.34, "resistivity_times_mean_free_path_along_worst_axis_1e-16_ohm_m2": 8.64, "spin_polarisation_of_current_percent": -11}, "structure": {"cell": {"a": 3.745, "c": 3.771}, "sites": [["Mo", "2e", 0, 0.5, 0.5], ["Fe", "1a", 0, 0, 0], ["Ni", "1c", 0.5, 0.5, 0]], "relaxed_in": "r²SCAN", "starting_structure": "a calculated one from the Alexandria database"}, "ground_state": {"method": "r²SCAN", "program": "dft", "energy_above_hull_meV_per_atom": 197, "magnetic_order": "ferrimagnetic", "kind_of_order_is_decided_in_this_method": false}, "notes_on_the_results": {"notes": ["The plasma frequency is 6.24 eV in the ab plane and 5.54 along c, with a root mean square of 6.01.", "The resistivity times λ is 7.34 × 10⁻¹⁶ Ω m² in the ab plane and 8.64 along c, with a harmonic mean of 7.73.", "The mean plasma frequency is 4.01 eV for the majority spin and 4.48 eV for the minority spin, which add in squares. In these sums the two spins have 0.36 and 0.34 states per eV and atom, with root-mean-square velocities of 4.79 and 5.46 × 10⁵ m/s. With one relaxation time, the current's spin polarisation is 11%, in favour of the minority spin.", "The remaining notes are on the crystal's structure and ground state.", "The magnetic order is undecided, since the lowest states are too close to rank with confidence."]}, "run_times": {"this_property": ["r²SCAN single point with band energies (4 atoms, 3,888 k-points, bands at 135 k-points, spin-polarised): 33 s on 4 vCPUs (Intel Xeon).", "r²SCAN single point with band energies, 4 runs (4 atoms, 3,888 k-points, spin-polarised): from 8 s (bands at 356 k-points) to 22 s (bands at 320 k-points) on 16 vCPUs, summing to 53 s.", "BoltzTraP2, band interpolation and Boltzmann transport, 3 runs (4 atoms, 11 bands): from 17 s (356 irreducible k-points) to 27 s (810 irreducible k-points) on 4 vCPUs (AMD EPYC), summing to 64 s.", "Together these used 21 vCPU-minutes."]}}